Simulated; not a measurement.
{"formula": "ThVO4Br", "space_group": "C2/m", "property": "electric field gradients and quadrupole couplings", "method": {"name": "r²SCAN", "program": "dft", "known_error": "In our tests on 74 crystals, 83 quadrupole couplings of various elements lay typically 10% from the measured ones, and within 25% four times in five, though small ones can be far off."}, "notes": ["The gradients are for atoms at rest. Vzz is the tensor's principal value of largest size. A coupling is the size of eQVzz/h, for the isotope's tabulated quadrupole moment Q (Stone, IAEA, INDC(NDS)-0833, 2021). A site's number counts its element's sites in the structure's order.", "Spin–orbit coupling is left out, which can move the gradients at and beside Th. In our tests it moved some heavy elements' by next to nothing, and Bi's in Bi₂Se₃ by over half.", "We haven't compared a gradient at Th with measurement, so the known error doesn't cover it.", "The remaining notes are on the crystal's structure and ground state.", "In our tests on thirteen oxides of pentavalent V, the gap in r²SCAN was from 13% narrower than the measured one to 30% wider, and more often wider."], "caution": "Some of these results are doubtful; see the notes after them.", "structure": {"cell": {"a": 10.499, "b": 7.199, "c": 6.871, "beta": 105.12}, "sites": [["Th", "4i", 0.2425, 0, 0.1358], ["V", "4i", 0.3642, 0, 0.7329], ["O", "4i", 0.2917, 0, 0.4833], ["O", "4i", 0.4709, 0, 0.2245], ["O", "8j", 0.1891, 0.3175, 0.1406], ["Br", "4i", 0.0187, 0, 0.7546]], "relaxed_in": "r²SCAN", "starting_structure": "a calculated one from the Alexandria database"}, "values": {"sites": {"Th": {"Vzz_1e21_V_per_m2": 10.5, "asymmetry": 0.8, "isotope": "229Th", "quadrupole_coupling_size_MHz": 792, "highest_NQR_line_MHz": 217}, "V": {"Vzz_1e21_V_per_m2": 5.34, "asymmetry": 0.14, "isotope": "51V", "quadrupole_coupling_size_MHz": 6.72, "highest_NQR_line_MHz": 1.44}, "O1": {"Vzz_1e21_V_per_m2": -2.79, "asymmetry": 0.78, "isotope": "17O", "quadrupole_coupling_size_MHz": 1.73, "highest_NQR_line_MHz": 0.474}, "O2": {"Vzz_1e21_V_per_m2": 2.7, "asymmetry": 0.93, "isotope": "17O", "quadrupole_coupling_size_MHz": 1.67, "highest_NQR_line_MHz": 0.448}, "O3": {"Vzz_1e21_V_per_m2": -3.35, "asymmetry": 0.66, "isotope": "17O", "quadrupole_coupling_size_MHz": 2.08, "highest_NQR_line_MHz": 0.581}, "Br": {"Vzz_1e21_V_per_m2": 9.88, "asymmetry": 0.43, "Vzz_axis": "towards a neighbouring O", "isotope": "79Br", "quadrupole_coupling_size_MHz": 73.8, "highest_NQR_line_MHz": 38.0}}}, "ground_state": {"method": "r²SCAN", "program": "dft", "energy_above_hull_meV_per_atom": 0, "magnetic_order": "none"}, "notes_on_the_results": {"notes": ["By Löwdin's projections, Br's p orbital along the axis of Vzz holds 1.72 electrons, and the two across it 1.84 each on average. These counts move charge from anions to cations, so they compare only between sites with like neighbours, and to about 0.03 electron. In our tests an imbalance of under 0.2 electron followed the gradient poorly.", "Where the asymmetry is near 1, Vzz's sign and axis say little."]}, "run_times": {"this_property": ["r²SCAN single point with electric field gradients (14 atoms, 180 k-points): 5 s on 16 vCPUs (AMD EPYC).", "r²SCAN single point (14 atoms, 180 k-points): 9 s on 16 vCPUs (Intel Xeon).", "Together these used 3.7 vCPU-minutes."]}}